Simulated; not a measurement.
{"formula": "La6CoZn2", "space_group": "P-62m", "property": "orbital make-up of the electronic states", "method": {"name": "r²SCAN, with Löwdin's projections of the states", "program": "our DFT code", "known_error": "In our tests on 61 crystals, our DFT code and VASP agreed within 0.05 eV on a centre and 1 point on a share nine times in ten, but another choice of orbitals often changes a share by 10 to 60% of itself, and typically moves a centre by 0.1 eV, or by 0.3 for an early metal's d and 0.7 for a metal's p."}, "notes": ["Our DFT code projects the states on free atoms' orbitals, made orthogonal by Löwdin's method, and our own script averages over energy, so counts and shares are approximate.", "A shell's centre is the mean energy of the middle 80% of its filled states, over all its element's atoms, and its marks are the means around their 10% and 90% points. Its count includes its share of the bonds, so a formally empty shell has one too.", "In our tests against measurement (in arXiv:1505.05245 and arXiv:2007.11150), r²SCAN put the d states of Zn and Cd 1.6 to 3.2 eV too high.", "Energies are from the Fermi level, and states are counted down to −12 eV, or −17 for La 5d and Zn 3d. A shell may have gaps between its marks, so its centre is a mean and needn't be a level. Weight in a distant band can pull a mark far out, and the centre too.", "Densities of states are of both spins, and are converged to about 5%, except beside narrow peaks and in dips. Those at the Fermi level are averaged over about 0.1 eV, so beside a steep edge they take in its tail.", "The rest of the states lies in shells that aren't named, such as most elements' outer s, or in no orbital, as between the atoms. Most metals' empty p shells aren't projected on, so their neighbours' counts and shares take in part of that weight.", "The d shell of La is wide enough to take in part of the neighbours' states, so its weight in the filled states and at the Fermi level can be too high.", "The f shell of La is empty in the free atom, so its count is mixed in from other states, and its weight in the filled states and at the Fermi level depends much on the projection.", "The remaining notes are on the crystal's structure and ground state.", "r²SCAN puts the magnetic metals Cr, Fe and Co too low in energy beside many of their compounds, so one that has been made can seem unstable, most of all where that element is among its competing phases."], "structure": {"cell": {"a": 8.765, "c": 3.829}, "sites": [["La", "3f", 0.4114, 0, 0], ["La", "3g", 0.7693, 0, 0.5], ["Co", "1a", 0, 0, 0], ["Zn", "2d", "1/3", "2/3", 0.5]], "relaxed_in": "r²SCAN", "starting_structure": "a calculated one from the Alexandria database"}, "values": {"filled_shells": {"La 5d": {"electrons_per_atom": 2.5, "centre_eV": -1.17, "lower_mark_eV": -3.3, "upper_mark_eV": -0.2}, "La 4f": {"electrons_per_atom": 0.1, "centre_eV": -0.9, "lower_mark_eV": -2.5, "upper_mark_eV": -0.1}, "Co 3d": {"electrons_per_atom": 7.9, "centre_eV": -1.51, "lower_mark_eV": -2.0, "upper_mark_eV": -0.6}, "Zn 3d": {"electrons_per_atom": 9.9, "centre_eV": -7.05, "lower_mark_eV": -7.1, "upper_mark_eV": -7.0}}, "states_at_the_fermi_level_per_eV_per_atom": 1.15, "mean_states_per_eV_per_atom_in_ranges_from_the_fermi_level": {"−1.5 to 0 eV": 1.14, "−0.3 to 0 eV": 1.38, "0 to 0.3 eV": 0.96, "0 to 1.5 eV": 1.18}, "shares_at_the_fermi_level_percent": {"La 5d": 70, "Co 3d": 8, "La 4f": 7, "the rest": 15}, "states_at_the_fermi_level_per_eV_per_atom_of_its_element": {"La 5d": 1.21, "La 4f": 0.12, "Co 3d": 0.82, "Zn 3d": 0.012}}, "ground_state": {"method": "r²SCAN", "program": "our DFT code", "energy_above_hull_meV_per_atom": 53, "magnetic_order": "none"}, "notes_on_the_results": {"notes": ["Within 1.5 eV of the Fermi level the density of states, per eV and atom and averaged over about 0.1 eV, is highest (1.91) at the lower end of that range. Within 1.5 eV of the Fermi level it is lowest (0.86) at +0.35 eV."]}, "run_times": {"this_property": ["Our DFT code, r²SCAN single point with density of states (9 atoms, 225 k-points, 1,377-point k-mesh for the density of states): 37 s on 16 vCPUs (AMD EPYC)."]}}